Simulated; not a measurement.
{"formula": "Bi2AuPuO8", "space_group": "P-1", "property": "band gap", "method": {"name": "HSE06, without phonons or spin–orbit coupling", "program": "dft", "known_error": "We have no test on such magnets, and in our tests on four magnetic dioxides of actinides HSE06 missed the measured gap by 0.3 eV on average."}, "notes": ["The least direct gap is taken within one spin.", "HSE06's band edges were sought on its k-mesh, at points where the ground state's bands lie at or near their edges, and where its own levels pointed to a narrower gap. So a place that symmetry doesn't fix is usually taken from those bands, and is only rough.", "Spin–orbit coupling, which is left out, splits a partly filled f shell, and may change this gap markedly.", "Coordinates of k are in the reciprocal axes of the conventional cell.", "The remaining notes are on the crystal's structure and ground state.", "A partly filled 5f shell has several states in r²SCAN, and a calculation can end in one that is up to 0.1 eV per atom above the lowest, with another gap and another ranking of the magnetic orders.", "r²SCAN puts the filled 5f levels of plutonium too high and the empty ones too low, so the real gap may be much wider than r²SCAN's, as it was by 1.5 to 2 eV in our tests of three dioxides.", "r²SCAN can choose the wrong magnetic order, or give one to a crystal that really has none."], "caution": "The crystal's structure or ground state is in some doubt; see the notes after the results.", "values": {"band_gap_eV": 2.02, "gap_type": "between opposite spins", "valence_top_at": "near k = (0.33, 0.52, 0.23)", "conduction_bottom_at": "zone-boundary point k = (0, 0, 0.5)", "least_direct_gap_eV": 2.3, "least_direct_gap_at": "near k = (0.2, 0.5, 0.2)", "band_gap_with_spin_orbit_eV": null}, "structure": {"cell": {"a": 4.765, "b": 5.035, "c": 7.451, "alpha": 86.48, "beta": 90.67, "gamma": 84.88}, "sites": [["Bi", "2i", 0.425, 0.4758, 0.7657], ["Au", "1a", 0, 0, 0], ["Pu", "1b", 0, 0, 0.5], ["O", "2i", 0.1049, 0.2916, 0.3624], ["O", "2i", 0.1917, 0.1237, 0.7769], ["O", "2i", 0.277, 0.6762, 0.0211], ["O", "2i", 0.3368, 0.7935, 0.4442]], "relaxed_in": "r²SCAN", "starting_structure": "a calculated one from the Alexandria database"}, "ground_state": {"method": "r²SCAN", "program": "dft", "energy_above_hull_meV_per_atom": 35, "band_gap_eV": 1.1, "band_gap_with_spin_orbit_eV": 0.96, "magnetic_order": "ferromagnetic", "kind_of_order_is_decided_in_this_method": false}, "notes_on_the_results": {"notes": ["The valence top is in the minority spin, and the conduction bottom in the other.", "HSE06 with spin–orbit coupling isn't set up here for magnets. The change that the coupling makes in r²SCAN would leave a gap of 1.88 eV, but what it does to this partly filled shell there needn't hold in HSE06.", "The remaining notes are on the crystal's structure and ground state.", "The ground state's moments on plutonium are the spins alone, without the orbital moments that spin–orbit coupling brings. The real moments on plutonium, and their order, may be quite different, or they may vanish.", "The magnetic order is undecided, since the lowest states are too close to rank with confidence.", "The gap depends on the order: in r²SCAN and on the same k-points, another state, with opposed spins and no net moment, has a gap that is 0.08 eV wider."]}, "run_times": {"this_property": ["HSE06 single point with band energies, 2 runs (12 atoms, 40 k-points, bands at 7 k-points, spin-polarised): 1.9 to 4.8 min each on 16 vCPUs.", "PBEsol+U single point, 2 runs (12 atoms, 18 k-points, spin-polarised): 17 to 20 s each on 4 vCPUs (Intel Xeon).", "PBEsol+U search for the lowest filling of the orbitals (12 atoms, 18 k-points, spin-polarised, light settings): 17 s on 4 vCPUs (Intel Xeon).", "Together these used 1.8 vCPU-hours."]}}